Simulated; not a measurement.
{"formula": "Pd3Cu2Zn", "space_group": "P-3m1", "property": "electric field gradients and quadrupole couplings", "method": {"name": "r²SCAN", "program": "dft", "known_error": "In our tests on 74 crystals, 83 quadrupole couplings of various elements lay typically 10% from the measured ones, and within 25% four times in five, though small ones can be far off."}, "caution": "Some of these results are doubtful; see the notes after them.", "values": {"sites": null}, "structure": {"cell": {"a": 4.233, "c": 5.184}, "sites": [["Pd", "1a", 0, 0, 0], ["Pd", "2d", "1/3", "2/3", 0.3362], ["Cu", "2d", "1/3", "2/3", 0.8399], ["Zn", "1b", 0, 0, 0.5]], "relaxed_in": "r²SCAN", "starting_structure": "a guess, made by putting other elements into another crystal's structure, and relaxing or resizing it with learned potentials"}, "ground_state": {"method": "r²SCAN", "program": "dft", "energy_above_hull_meV_per_atom": 0, "magnetic_order": "none"}, "notes_on_the_results": {"notes": ["The gradients are for atoms at rest. Vzz is the tensor's principal value of largest size, in 10²¹ V/m², and η its asymmetry. C_Q is the size of eQVzz/h, for ⁶³Cu, which has spin 3/2 and Q = −220 mb (Stone, IAEA, INDC(NDS)-0833, 2021). A site's number counts its element's sites in the structure's order. None is given as a value, since a gradient at Cu didn't settle.", "The gradient at Cu didn't settle, since its Vzz of about +0.02 changes by 0.08 on a coarser mesh of k-points.", "Vzz at other sites: Pd1 +2.24, Pd2 −0.88, Zn +0.29.", "At another element's site that isn't called unsure, a coarser mesh of k-points may change the gradient by up to a quarter, or by 0.04 × 10²¹ V/m² where it is small.", "The remaining notes are on the crystal's structure and ground state.", "Learned potentials relaxed some other structures of this formula and put them higher, and DFT didn't calculate them, so one may still be lower."]}, "run_times": {"this_property": ["r²SCAN single point with electric field gradients (6 atoms, 5,808 k-points): 18 s on 16 vCPUs (AMD EPYC).", "r²SCAN single point with electric field gradients (6 atoms, 2,304 k-points): 28 s on 4 vCPUs (AMD EPYC).", "Together these used 6.7 vCPU-minutes."]}}